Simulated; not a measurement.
{"formula": "Ca5Mg2Zn2Ga", "space_group": "P4/mbm", "property": "relaxed structure and formation energy", "method": {"name": "r²SCAN", "program": "dft", "known_error": "On alloys and other crystals with few anions or none in our tests, it missed measured formation enthalpies by 0.05 eV per atom and volumes by 1.5% on average. Its competing phases and elements may have used any of our builds. Put on one zero, their energies agreed within 0.13 meV per atom in nine of ten, but about one magnetic run in fifty ended in another state."}, "notes": ["A learned potential took the relaxation's first steps, and DFT finished it. No distortion of lower symmetry was looked for, except any that an order of spins or orbitals brings, so the crystal may be unstable against one.", "The hull is built from a list of measured and predicted phases of these elements, in the same method. Most of those were relaxed by a learned potential and then loosely by DFT, which in a few left the potential's cell as it was.", "The states at the Fermi level are averaged over about 0.1 eV.", "A label such as Ca1 counts that element's sites, in the structure's order.", "Our list of phases has no other structure of this formula, so none was compared."], "structure": {"cell": {"a": 12.308, "c": 3.745}, "sites": [["Ca", "2c", 0, 0.5, 0.5], ["Ca", "8j", 0.0463, 0.1971, 0.5], ["Mg", "4g", 0.188, 0.688, 0], ["Zn", "4g", 0.3602, 0.8602, 0], ["Ga", "2a", 0, 0, 0]], "relaxed_in": "r²SCAN", "before_relaxation": {"source": "a calculated one from the Alexandria database", "space_group": "P4/mbm", "cell": {"a": 12.505, "c": 3.676}, "sites": [["Ca", "2c", 0, 0.5, 0.5], ["Ca", "8j", 0.0351, 0.1983, 0.5], ["Mg", "4g", 0.1931, 0.6931, 0], ["Zn", "4g", 0.3574, 0.8574, 0], ["Ga", "2a", 0, 0, 0]]}}, "values": {"formation_energy_eV_per_atom": -0.16, "energy_above_hull_meV_per_atom": 106, "cohesive_energy_eV_per_atom": 2.12, "band_gap_eV": 0.0, "states_at_fermi_level_per_eV_per_atom": 0.72, "unenhanced_sommerfeld_coefficient_mJ_per_K2_per_mol_of_atoms": 1.71, "density_g_per_cm3": 2.63, "volume_Å3_per_atom": 28.37, "magnetic_order": "none", "dimensions_of_bonding": 3, "is_polar": false, "nearest_neighbours_Å": {"Ca–Zn": 2.98, "Mg–Zn": 3.0, "Ca–Ga": 3.12}, "neighbours": {"Ca1": "4 Zn at 3.07 Å, 6 Ca (2 at 3.75 and 4 at 3.77 Å) and 4 Mg at 3.77 Å", "Ca2": "2 Zn at 2.98 Å, 2 Ga at 3.12 Å, 5 Ca (2 at 3.52, 2 at 3.75 and 1 at 3.77 Å) and 4 Mg (2 at 3.72 and 2 at 3.77 Å)", "Mg": "1 Zn at 3.00 Å, 10 Ca (4 at 3.72 and 6 at 3.77 Å) and 2 Mg at 3.75 Å", "Zn": "6 Ca (4 at 2.98 and 2 at 3.07 Å) and 1 Mg at 3.00 Å", "Ga": "8 Ca at 3.12 Å [cube]"}, "shortest_distances_of_other_pairs_Å": {"Zn–Zn": 3.75, "Ga–Ga": 3.75}, "lowest_mixture_of_other_formulas": [{"formula": "Ca28Ga11", "space_group": "Imm2", "share_of_atoms": 0.354, "formation_energy_eV_per_atom": -0.362, "structure_is_from": "the Materials Project"}, {"formula": "CaMg2", "space_group": "P6_3/mmc", "share_of_atoms": 0.3, "formation_energy_eV_per_atom": -0.131, "structure_is_from": "the Materials Project"}, {"formula": "CaZn", "space_group": "Pnma", "share_of_atoms": 0.182, "formation_energy_eV_per_atom": -0.252, "structure_is_by_analogy": true}, {"formula": "CaZn2", "space_group": "Imma", "share_of_atoms": 0.164, "formation_energy_eV_per_atom": -0.318, "structure_is_from": "the Materials Project"}], "energy_above_that_mixture_meV_per_atom": 106}, "notes_on_the_results": {"notes": ["The formation energy is relative to fcc Ca, hcp Mg, hcp Zn and α-Ga.", "No moments survive from a start with parallel spins."]}, "run_times": {"relaxation_and_ground_state": ["The learned potential PET-MAD, first guess at the structure, which DFT may not use (20 atoms): 14 s on 4 vCPUs (AMD EPYC).", "r²SCAN single point, 2 runs (20 atoms): 34 s (56 k-points, light settings) and 43 s (16 k-points, spin-polarised) on 4 vCPUs (Intel Xeon).", "r²SCAN single point, 2 runs (20 atoms): 15 s (144 k-points) and 15 s (56 k-points, spin-polarised, light settings) on 16 vCPUs (Intel Xeon).", "r²SCAN relaxation, 2 runs (20 atoms): 39 s (144 k-points, 5 steps) and 70 s (90 k-points, 4 steps) on 16 vCPUs (Intel Xeon).", "r²SCAN single point with band energies (20 atoms, 108 k-points, bands at 65 k-points): 31 s on 16 vCPUs (Intel Xeon).", "Together these used 51 vCPU-minutes."]}}